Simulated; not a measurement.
{"formula": "MnAl2O4", "space_group": "Fd-3m", "property": "relaxed structure and ground state", "method": {"name": "r²SCAN+D3", "program": "dft", "in_general": "The crystal is relaxed with density functional theory in a plane-wave PAW code, using r²SCAN+D3, with spin. That is r²SCAN, a meta-GGA functional, with the D3(BJ) correction for dispersion forces. DFT starts from a learned potential's guess (PET-MAD or PET-OMat) where that lies near the starting structure, and from the starting structure too where the guess goes far. A few collinear magnetic orders are tried wherever a moment survives, and the relaxation keeps the starting symmetry unless such an order lowers it. All this is at 0 K, for perfectly ordered crystals, without zero-point energy, spin–orbit coupling or a Hubbard U. D3 adds an attraction between pairs of atoms, whose strength goes by their elements and their numbers of neighbours. It is used with Becke–Johnson damping and without its three-body term. D4 has one, but its pair terms differ too, since they depend on charges and have other fitted numbers. In the binding between layers, chains or molecules, that difference outweighed the triples in about half of 38 crystals that we compared. For some elements the pairs' strength can change abruptly with the number of neighbours, which put steps of up to 75 meV per atom in the energies of their measured crystals as we scaled the cells. Such steps turned up with Cr, Mn, Fe, Co, Ni, Ge, Mo, Tc, Ru, Pd, In, Sn, W, Re, Tl and Pb, though seldom with some of them."}, "notes": ["The dispersion term of r²SCAN+D3 can change abruptly with an atom's number of neighbours. As we scaled measured crystals' cells, this put steps of up to 75 meV per atom in the energies of some with Mn. We didn't check this crystal or its elements' references for such a step. One could make its cell and energy wrong."], "caution": "Some of these results are doubtful; see the notes after them.", "structure": {"origin_choice": 2, "cell": {"a": 8.17}, "sites": [["Mn", "8a", 0.125, 0.125, 0.125], ["Al", "16d", 0.5, 0.5, 0.5], ["O", "32e", 0.2662, 0.2662, 0.2662]], "relaxed_in": "r²SCAN+D3", "starting_structure": "a calculated one from the Materials Project", "before_relaxation": {"space_group": "Fd-3m", "origin_choice": 2, "cell": {"a": 8.187}, "sites": [["Mn", "8a", 0.125, 0.125, 0.125], ["Al", "16d", 0.5, 0.5, 0.5], ["O", "32e", 0.2664, 0.2664, 0.2664]]}}, "values": {"volume_Å3_per_atom": 9.74, "density_g_per_cm3": 4.21, "formation_energy_eV_per_atom": -2.981, "band_gap_eV": 3.24, "least_direct_gap_eV": 3.24, "magnetic_order": "antiferromagnetic", "net_spin_moment_μB_per_formula_unit": 0.0, "largest_atomic_spin_moment_μB": 3.94}, "notes_on_the_results": {"notes": ["Relaxed MnAl₂O₄: space group Fd-3m, 14 atoms in the primitive cell, 9.74 Å³ per atom, 4.21 g/cm³", "Neighbours: Mn has 4 O at 2.00 Å [MnO₄ tetrahedron]. Al has 6 O at 1.92 Å [AlO₆ octahedron, angles 82 to 98°]. O has 3 Al at 1.92 Å and 1 Mn at 2.00 Å. The shortest Al–Al distance is 2.89 Å, Mn–Al 3.39 Å and Mn–Mn 3.54 Å.", "Formation energy: −2.981 eV per atom, from antiferromagnetic δ-Mn (space group Im-3m, not its usual form), fcc Al (space group Fm-3m) and O₂ molecules.", "D3's coefficients for Mn aren't steady in this crystal. As its lengths go from 85% to 102%, their change moves D3's energy by 30 meV per atom, by the program s-dftd3. In our tests of HSE06+D3, crystals in which it moved by over 8 meV per atom typically came out 2% larger in volume than in r²SCAN+rVV10, and others 3% smaller. So this cell and its energy may be false.", "Magnetism: antiferromagnetic, with no net moment. Spins are opposed in all of the Mn–Mn pairs at 3.54 Å. The spins form alternating (100) layers, 2.0 Å apart. The moments within atomic spheres, whose radii are about 0.4 of each atom's shortest bond and so grow with it, are Mn ±3.94, O ±0.05 μB.", "This is the lowest state found from five collinear starts. On the structure relaxed from parallel spins, rougher runs with fewer k-points give the states these energies in meV per Mn, by the share of Mn–Mn pairs that are opposed: this order (all at 3.54 Å), −42; 3/4 at 3.54 Å, −34; half at 3.54 Å, −25; 1/4 at 3.54 Å, −13.7; parallel, 0. With the full k-points, and relaxed only where that promised a gain, this state lies 42 meV per Mn below parallel spins. This order promised next to none, so its structure is the one to which the parallel start relaxed.", "Band gap (r²SCAN+D3): 3.24 eV, direct, at Γ."], "on_the_method": {"caveats": ["D3's coefficients for Mn aren't steady in this crystal. As its lengths go from 85% to 102%, their change moves D3's energy by 30 meV per atom, by the program s-dftd3. In our tests of HSE06+D3, crystals in which it moved by over 8 meV per atom typically came out 2% larger in volume than in r²SCAN+rVV10, and others 3% smaller. So this cell and its energy may be false.", "D3's coefficients change steeply with this crystal's size, which may have given it a false cell, energy, modulus or magnetic order."]}}, "run_times": {"this_calculation": ["r²SCAN+D3 single point, 8 runs (spin-polarised): from 4 s (14 atoms, 4×4×4 k-mesh) to 14 s (14 atoms, 7×7×7 k-mesh) on 4 vCPUs, summing to 54 s.", "r²SCAN+D3 relaxation (14 atoms, 4×4×4 k-mesh, spin-polarised, 5 steps): 8 s on 4 vCPUs (AMD EPYC).", "r²SCAN+D3 single point with band energies, 2 runs (14 atoms, 7×7×7 k-mesh, spin-polarised): 10 s (bands at 9 k-points) and 14 s (bands at 32 k-points) on 4 vCPUs (AMD EPYC).", "s-dftd3, D3 dispersion energies at several volumes (14 atoms): 1 s on 4 vCPUs (AMD EPYC).", "Together these used 5.8 vCPU-minutes."]}}